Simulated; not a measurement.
{"step": "SiHBr* → SiBr* + H*", "face": "HfSi(210)", "about": "Part of a network of reactions for the thermal atomic layer deposition of HfSi on itself. The slab was cut from the crystal at rev-vdW-DF2's lattice (a = 6.878, b = 3.778, c = 5.234 Å), and is 6.0 Å thick, with its lowest 42% of atoms held and Si outermost. In rev-vdW-DF2 it had the lowest surface energy of 39 endings of 9 low-index faces that aren't polar, each in its smallest cell, at chemical potentials midway between those of the film's equilibria with its two neighbouring solids. In rev-vdW-DF2's tests of this slab with Cl, CO and an adatom, a finer k-mesh than the energies' moved an energy of adsorption by up to 0.004 eV (0.2%), a wider cell (where the site was the same) by 0.009 eV (0.5%), and more held layers by 0.07 eV (4.1%), where the percentages are of those energies' mean size.", "method": "Plane-wave PAW DFT in our DFT code. rev-vdW-DF2 made the structures and vibrations, from starts that learned potentials proposed, and r²SCAN+rVV10, optB88-vdW and RPBE are single points on those structures. optB88-vdW is close kin to rev-vdW-DF2, so their agreement shows little, and RPBE has no dispersion, so it binds large fragments too weakly. A star marks what is adsorbed. Each fragment is alone in its cell on a clean face, where a film that grows is crowded and rough. Energies are electronic, with no zero-point energy unless they say so. The slab is Hf24Si24, with its lowest 20 atoms held, in a cell of 1.07 nm² by 22.5 Å, with a dipole correction. Its k-mesh is 2×2 shifted for structures and 3×3 for energies, which are extrapolated from a Gaussian smearing of 0.2 eV. Each energy had a search for lower electronic states. rev-vdW-DF2's also tested for a magnet, and the other methods have spin only where it found one. Wavenumbers are with the slab held still, so by the reduced mass the stretch of a bond to one of its atoms is too low, by up to about half where that atom is much the lighter. Reactants and products are each at their lowest found, and apart, from runs that aren't among those timed here. Atoms count as bonded within 1.22 times the sum of their covalent radii plus 0.1 Å, and hollows of different stacking aren't told apart.", "search": "The learned potential PET-MAD began 18 scans and 40 guesses with the bonds half made, and refined the lowest, which it also tried at 24 other places. Another learned potential climbed from 32 copies of the lowest tops. DFT tried 3 of the lowest paths, and a lower one may exist. Moves between sites and conformers are taken to be faster than the step. One calculator jumped between all these structures, which is the likely cause of any warning on its trajectory's energy.", "known_errors": ["Against 15 barriers of small molecules on Ru, Rh, Ir and NiAl, derived from measurements (three are those of functionals that match molecular beams, one of them RPBE), the mean absolute error was 0.41 eV (46% of the mean size) in rev-vdW-DF2, 0.50 (55%) in r²SCAN+rVV10, 0.35 (39%) in optB88-vdW and 0.16 (18%) in RPBE. On average rev-vdW-DF2 put the 7 from the gas 0.56 eV (77%) too low, the 5 splittings on the surface 0.29 eV (31%) too low and the 3 recombinations 0.28 eV (22%) too high. In rev-vdW-DF2, 29 differences between them of over 0.2 eV (0.87 on average) were 58% off, and 86% had the right sign. So rev-vdW-DF2 missed our pass mark (0.2 eV and 25%, with differences under 50% off and 85% right in sign). RPBE met it. Trends between faces are barely tested. No measured case had a halogen, a precursor or a large ligand, or was on Mo or a silicide.", "A random 162 steps were searched again on PET-MAD alone, about three times as hard and from another seed. In rev-vdW-DF2 its top was over 0.1 eV lower (about 14% of a typical barrier) in 24, and that much higher in 11. Only 10 of the lower ones were converged saddles that lead to the products, and those were at most 0.5 eV lower.", "As a test of the program alone, VASP made r²SCAN+rVV10 single points on the same structures for 1099 steps of smaller fragments without spin. Its barriers differed from our DFT code's by a mean 0.004 eV (0.6% of their mean size), and by at most 0.03."], "outcome": "The top is a saddle that was converged on DFT's forces, with a negative curvature along its mode. DFT relaxations from its two sides gave the structures before and after it. Those could stop at 0.05 eV/Å, so either may be a shelf and no true minimum.", "top_above_the_reactants_eV": {"rev-vdW-DF2": 0.46, "r²SCAN+rVV10": 0.52, "optB88-vdW": 0.44, "RPBE": 0.41, "range": "0.11 eV, 24% of their mean size (0.08 eV without RPBE)"}, "reaction_energy_eV": {"rev-vdW-DF2": 0.21, "r²SCAN+rVV10": 0.25, "optB88-vdW": 0.2, "RPBE": 0.2, "range": "0.05 eV, 23% of their mean size (0.05 eV without RPBE)", "signs": "agree"}, "rates": {"about": "By transition-state theory, at kT/h over the highest in free energy of the top and the two sides, with no tunnelling, diffusion or count of equivalent paths. Where two fragments meet, a constant is per site, and is to be multiplied by both coverages. The adsorbate's atoms vibrate harmonically on a rigid slab, with imaginary modes and those under 50 cm⁻¹ raised to that, which understates the entropy of what is loosely bound.", "°C": [200, 300, 400], "forward": {"rev-vdW-DF2_zero_point_change_to_the_top_eV": -0.06, "rev-vdW-DF2_prefactor_over_the_top_at_300_°C_per_s": "7.1e+12", "log10_rate_constant_per_s": {"rev-vdW-DF2": [8.5, 9.3, 9.9], "r²SCAN+rVV10": [7.9, 8.8, 9.5], "optB88-vdW": [8.8, 9.5, 10.0], "RPBE": [9.0, 9.8, 10.2], "range": [1.1, 1.0, 0.7], "range_without_RPBE": [0.9, 0.7, 0.5]}}, "backward": {"rev-vdW-DF2_zero_point_change_to_the_top_eV": -0.03, "rev-vdW-DF2_prefactor_over_the_top_at_300_°C_per_s": "8.1e+12", "log10_rate_constant_per_s": {"rev-vdW-DF2": [10.5, 10.9, 11.3], "r²SCAN+rVV10": [10.3, 10.8, 11.2], "optB88-vdW": [10.6, 11.0, 11.3], "RPBE": [10.9, 11.3, 11.6], "range": [0.6, 0.5, 0.4], "range_without_RPBE": [0.3, 0.2, 0.1]}}}, "in_rev-vdW-DF2": {"apart": {"SiHBr*": "Si to 2 Hf and 1 Si; H to 1 Hf; Br to 1 Hf", "H*": "H to 2 Hf", "SiBr*": "Si to 2 Hf and 1 Si; Br to 1 Hf"}, "along_the_path": {"before": {"eV_against_the_top_on_the_structures_mesh": -0.32, "parting_Si1–H2_Å": 1.61, "bonded": "Si to 1 Hf and 1 Si; H to 1 Hf; Br to 1 Hf"}, "top": {"eV_against_the_top_on_the_structures_mesh": 0.0, "parting_Si1–H2_Å": 1.73, "bonded": "Si to 2 Hf and 1 Si; H to 1 Hf; Br to 1 Hf"}, "after": {"eV_against_the_top_on_the_structures_mesh": -0.23, "parting_Si1–H2_Å": 2.45, "bonded": "Si to 2 Hf and 1 Si; H to 2 Hf; Br to 1 Hf"}}, "at_the_top": {"bonds_to_the_slab_Å": {"Si1–Si(s)": [2.39], "Si1–Hf(s)": [2.87, 3.27], "H2–Hf(s)": [1.97], "Br3–Hf(s)": [2.62]}, "own_bonds_Å": {"Si1–H2": 1.73, "Si1–Br3": 2.67}, "bader_charge_e": -0.72, "bader_charges_e": {"Si1": 0.38, "H2": -0.56, "Br3": -0.54}, "work_function_eV": {"clean": 4.4, "with_it": 4.67}, "d_band_centre_of_the_bonded_atoms_when_clean_eV": 1.42, "largest_move_of_a_slab_atom_Å": 0.19, "wavenumbers_cm-1": "295i 43 63 148 182 227 282 932 1319", "structure_Å": "Si1 0.00 0.00 1.74; H2 0.02 1.53 0.92; Br3 -1.58 -2.05 2.36; Hf(s) -0.72 1.04 -0.83; Hf(s) -1.39 -2.19 -0.25; Si(s) 1.15 -1.17 -0.01"}}, "run_times": ["a search for a fragment's poses with the learned potential PET-MAD (51 atoms): 134 s on 16 vCPUs (Intel Xeon).", "a search for a step's saddles with the learned potential PET-MAD (51 atoms): 863 s on 16 vCPUs (Intel Xeon).", "rev-vdW-DF2 search for a saddle and its ends in our DFT code, with the learned potential PET-MAD choosing the steps, 2 runs (51 atoms): 300 to 421 s each on 16 vCPUs (Intel Xeon).", "rev-vdW-DF2 relaxation of a slab in our DFT code (48 atoms): 69 s on 16 vCPUs (Intel Xeon).", "rev-vdW-DF2 single point on a slab in our DFT code, with a search for lower electronic states, 3 runs (48 to 51 atoms): 25 to 248 s each on 16 vCPUs (AMD EPYC, Intel Xeon).", "r²SCAN+rVV10 single point on a slab in our DFT code, with a search for lower electronic states, 2 runs (48 to 51 atoms): 90 to 133 s each on 16 vCPUs (AMD EPYC, Intel Xeon).", "optB88-vdW single point on a slab in our DFT code, with a search for lower electronic states, 2 runs (48 to 51 atoms): 37 to 50 s each on 16 vCPUs (AMD EPYC).", "RPBE single point on a slab in our DFT code, with a search for lower electronic states, 2 runs (48 to 51 atoms): 24 to 56 s each on 16 vCPUs (AMD EPYC, Intel Xeon).", "searches for saddles and their ends with a learned potential, and not DFT (51 atoms): 15 s on one shared H100.", "rev-vdW-DF2 force constants of an adsorbate by finite differences in our DFT code (51 atoms): 246 s on 16 vCPUs (Intel Xeon)."]}